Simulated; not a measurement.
{"formula": "K3ReO2(CN)4", "space_group": "P-1", "property": "Bader charges", "method": {"name": "r²SCAN, with Bader's analysis of the density", "program": "our DFT code", "known_error": "In our tests on over 100 crystals, our DFT code's and VASP's mean charges of an element differed by 0.01 e in the median, and by about 0.3 e at most, in perchlorates, where our DFT code's match a calculation with all the electrons."}, "notes": ["A Bader charge is not an oxidation state: in a salt it's usually smaller, and in an alloy it also counts how the atoms share the space.", "Our own script averages the atoms' charges, and gives any maximum of the density on a bond between two like atoms of a non-metal or metalloid to those atoms.", "The values leave out spin–orbit coupling.", "The remaining notes are on the crystal's structure and ground state.", "The gap in r²SCAN is typically 20 to 30% too narrow, by our tests."], "caution": "The crystal's structure or ground state is in some doubt; see the notes after the results.", "structure": {"cell": {"a": 6.315, "b": 6.968, "c": 7.45, "alpha": 107.87, "beta": 110.14, "gamma": 104.72}, "sites": [["K", "1a", 0, 0, 0], ["K", "2i", 0.4588, 0.6648, 0.3032], ["Re", "1g", 0, 0.5, 0.5], ["C", "2i", 0.1007, 0.4022, 0.7487], ["C", "2i", 0.3259, 0.7935, 0.6712], ["O", "2i", 0.1608, 0.3643, 0.3897], ["N", "2i", 0.1549, 0.3421, 0.8808], ["N", "2i", 0.4914, 0.0521, 0.2532]], "relaxed_in": "r²SCAN", "starting_structure": "a measured one from the Crystallography Open Database"}, "values": {"mean_charges_e": {"K": 0.89, "Re": 2.28, "C": 0.74, "O": -1.0, "N": -1.47}, "mean_basin_volumes_Å3": {"K": 21.2, "Re": 11.6, "C": 12.3, "O": 17.6, "N": 24.5}}, "ground_state": {"method": "r²SCAN", "program": "our DFT code", "energy_above_hull_meV_per_atom": 126, "magnetic_order": "none"}, "notes_on_the_results": {"notes": ["The basins leave out 4% of the cell, where the density is under 0.001 electrons per bohr³.", "The remaining notes are on the crystal's structure and ground state.", "Learned potentials relaxed some other structures of this formula and put them higher, and DFT didn't calculate them, so one may still be lower."]}, "run_times": {"this_property": ["Our DFT code, r²SCAN single point with Bader charges (14 atoms, 150 k-points): 7 s on 16 vCPUs (AMD EPYC)."]}}